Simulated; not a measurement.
{"formula": "CaGaO2Br", "space_group": "C2/m", "property": "electric field gradients and quadrupole couplings", "method": {"name": "r²SCAN", "program": "dft", "known_error": "In our tests on 74 crystals, 83 quadrupole couplings of various elements lay typically 10% from the measured ones, and within 25% four times in five, though small ones can be far off."}, "notes": ["The gradients are for atoms at rest. Vzz is the tensor's principal value of largest size. A coupling is the size of eQVzz/h, for the isotope's tabulated quadrupole moment Q (Stone, IAEA, INDC(NDS)-0833, 2021). A site's number counts its element's sites in the structure's order.", "The remaining notes are on the crystal's structure and ground state.", "The gap in r²SCAN is typically 20 to 30% too narrow, by our tests."], "caution": "Some of these results are doubtful; see the notes after them.", "structure": {"cell": {"a": 10.032, "b": 3.829, "c": 9.096, "beta": 102.7}, "sites": [["Ca", "4i", 0.1045, 0, 0.2777], ["Ga", "4i", 0.362, 0, 0.0012], ["O", "4i", 0.1867, 0, 0.05], ["O", "4i", 0.476, 0, 0.8497], ["Br", "4i", 0.1625, 0, 0.6274]], "relaxed_in": "r²SCAN", "starting_structure": "a calculated one from the Open Quantum Materials Database"}, "values": {"sites": {"Ca": {"Vzz_1e21_V_per_m2": -2.1, "asymmetry": 0.73, "isotope": "43Ca", "quadrupole_coupling_size_MHz": 2.07, "highest_NQR_line_MHz": 0.419}, "Ga": {"Vzz_1e21_V_per_m2": -6.99, "asymmetry": 0.31, "isotope": "69Ga", "quadrupole_coupling_size_MHz": 28.9, "highest_NQR_line_MHz": 14.7}, "O1": {"Vzz_1e21_V_per_m2": -5.3, "asymmetry": 0.35, "isotope": "17O", "quadrupole_coupling_size_MHz": 3.28, "highest_NQR_line_MHz": 0.962}, "O2": {"Vzz_1e21_V_per_m2": -5.67, "asymmetry": 0.89, "isotope": "17O", "quadrupole_coupling_size_MHz": 3.51, "highest_NQR_line_MHz": 0.944}, "Br": {"Vzz_1e21_V_per_m2": -5.24, "asymmetry": 0.64, "Vzz_axis": "along b", "isotope": "79Br", "quadrupole_coupling_size_MHz": 39.1, "highest_NQR_line_MHz": 20.9}}}, "ground_state": {"method": "r²SCAN", "program": "dft", "energy_above_hull_meV_per_atom": 0, "magnetic_order": "none"}, "notes_on_the_results": {"notes": ["By Löwdin's projections, Br's p orbital along the axis of Vzz holds 1.86 electrons, and the two across it 1.82 each on average. These counts move charge from anions to cations, so they compare only between sites with like neighbours, and to about 0.03 electron. In our tests an imbalance of under 0.2 electron followed the gradient poorly.", "Where the asymmetry is near 1, Vzz's sign and axis say little."]}, "run_times": {"this_property": ["r²SCAN single point with electric field gradients (10 atoms, 240 k-points): 21 s on 4 vCPUs (Intel Xeon).", "r²SCAN single point (10 atoms, 240 k-points): 25 s on 4 vCPUs (Intel Xeon).", "Together these used 3.1 vCPU-minutes."]}}